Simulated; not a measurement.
{"property": "binding energies and charge levels of a defect pair", "host": "wurtzite AlN", "formula": "AlN", "space_group": "P6_3mc", "defect": "Zn on a site of Al next to Zn on a site of Al", "symbol": "Zn_Al–Zn_Al", "method": "The defects' values and the gaps are calculated by DFT, and not measured. The main ones are the hybrid HSE06's, with PBE0's and r²SCAN's beside them where those were obtained. The program is the DFT code, a plane-wave PAW code, at 420 eV, with one mean-value k-point in each supercell. In every functional the cell is held at r²SCAN's lattice, and the host's sites and the distances between them are r²SCAN's. At each charge r²SCAN relaxed many starts in the small cell (sites, bonds made or broken, spins and random moves), and the best of those in the main cell. HSE06 then relaxed the best few at the charges that might be stable, with further starts where a carrier might settle on one atom. PBE0, whose gap is wider, relaxed HSE06's lowest states again. Charged cells have Kumagai and Oba's correction (Phys. Rev. B 89, 195205), by our own code, with the static permittivity. Band edges are the perfect crystal's in the same functional, a hybrid's from a coarse mesh plus r²SCAN's change to a fine one, and they aren't shifted to the measured gap. As a check of the size, r²SCAN's lowest structures were relaxed again in the large cell. There is no spin–orbit coupling, dispersion term or vibrational energy. Each run's spin is collinear and fixed. Open shells with no net spin were tried only on dangling bonds in a covalent crystal, or where some moments had turned over by themselves. Holes on separate anions were mostly tried only with parallel spins, so their net spin is undecided.", "known_error": "Against 60 measured levels of pairs, most of them in Si and none a deep one in an oxide, this method's HSE06 missed by 0.09 eV on average and by at most 0.42, so close levels or spins may be in the wrong order, and 14 of the 60 came out metastable or at or beyond a band's edge. Against 18 measured binding energies HSE06 missed by 0.21 eV on average and by at most 0.74, nearly always binding too strongly. Other functionals' values weren't checked against measurements. Levels in wide-gap oxides and nitrides are probably less sure, since they move with the share of exact exchange. The large cell moved about 95% of r²SCAN's levels and bindings by 0.09 eV or less, though it tends to move a layered host's further. Searching 61 defects again, with three times the random moves, found a lower state in HSE06 for 5 of them, by 0.2 to 0.5 eV, and at 7 of 183 stable charges.", "definitions": "The two parts are nearest neighbours of their kinds of site, and an interstitial lies beside its partner or on an atom beside it. A binding energy is the separate parts' energy less the pair's, so it's positive where they attract. At a fixed charge the parts share it in the cheapest way that their counted states allow, which may leave a hole (h⁺) or an electron (e⁻) to the crystal. At a given Fermi level each has its own stable charge, and electrons come and go at that level. A neutral defect is the lowest of its neutral state and its charged ones with their carriers given to the crystal, at the band's edge or self-trapped. Each charge has the lowest sites, shape and spin that were found for it, so a level may join states on unlike sites. Levels are thermodynamic. Stable charges, structures and unlabelled values are HSE06's. A level at or just beyond an edge is of a localised state, and may lie inside the real gap, above all where HSE06's is too narrow. Another functional's values are for the same charges, from its own valence band, and may lie outside its own gap. They're left out where no such state was obtained in it, or its lowest isn't counted. A state isn't counted if a carrier has over 30% of its weight spread on the far half of the atoms, so shallow, hydrogen-like levels are missing, and such a donor or acceptor shows as charged across the gap. Nor is one in which the host breaks down at an extreme charge, by joining its anions with more holes than the parts bring or by further atoms leaving their sites, though most that have a milder charge's shape do count, as do most pairs with v_O at +2. Such states weren't searched in full. A state's energy is its cell's less the perfect cell's, with its electrons exchanged at the valence band's top and no reservoir for its atoms. Its nearest atoms are in Å from its middle. An atom's moment is the spin in its share of the cell, which can be a neighbour's dangling bond's. A small v is a vacancy.", "notes_with_values_in_HSE06_unless_they_name_another_method": ["Some of these results are doubtful; see the notes after them."], "band_gap_eV": {"HSE06": 5.6, "PBE0": 6.32, "r2SCAN": 4.88}, "binding_energies": {"at_fixed_charge": [{"reaction": "Zn_Al(0) + Zn_Al(+1) → Zn_Al–Zn_Al(+1)", "binding_eV": {"HSE06": 0.27, "PBE0": 0.26, "r2SCAN": 0.26, "r2SCAN_in_the_large_cell": 0.26}}, {"reaction": "Zn_Al(0) + Zn_Al(0) → Zn_Al–Zn_Al(0)", "binding_eV": {"HSE06": 0.11, "PBE0": 0.11, "r2SCAN": 0.2, "r2SCAN_in_the_large_cell": 0.16}}, {"reaction": "Zn_Al(-1) + Zn_Al(0) → Zn_Al–Zn_Al(-1)", "binding_eV": {"HSE06": 0.28, "PBE0": 0.28, "r2SCAN": 0.29, "r2SCAN_in_the_large_cell": 0.29}}, {"reaction": "Zn_Al(-1) + Zn_Al(-1) → Zn_Al–Zn_Al(-2)", "binding_eV": {"HSE06": -0.63, "PBE0": -0.63, "r2SCAN": -0.63, "r2SCAN_in_the_large_cell": -0.61}}], "by_fermi_level_in_HSE06": [{"fermi_level": "the valence band's top", "reaction": "Zn_Al(+1) + Zn_Al(+1) + e⁻ → Zn_Al–Zn_Al(+1)", "binding_eV": {"HSE06": 0.14}}, {"fermi_level": "mid-gap", "reaction": "Zn_Al(-1) + Zn_Al(-1) → Zn_Al–Zn_Al(-2)", "binding_eV": {"HSE06": -0.63}}, {"fermi_level": "the conduction band's bottom", "reaction": "Zn_Al(-1) + Zn_Al(-1) → Zn_Al–Zn_Al(-2)", "binding_eV": {"HSE06": -0.63}}], "between_neutral_defects_in_HSE06": {"binding_eV": {"HSE06": 0.11}, "with_their_carriers_in_the_crystal": []}, "further_apart_in_r2SCAN": {"charge": -2, "about": "Some pairings beyond nearest neighbours, on the nearest pair's kinds of site, each relaxed once at its spin, with no search. A negative energy means that it's bound more strongly.", "pairings": [{"sites_apart_Å": 4.37, "energy_above_the_nearest_pair_eV": {"r2SCAN": -0.28}}, {"sites_apart_Å": 4.37, "energy_above_the_nearest_pair_eV": {"r2SCAN": -0.27}}, {"sites_apart_Å": 4.37, "energy_above_the_nearest_pair_eV": {"r2SCAN": -0.25}}]}}, "stable_charges_in_HSE06": [1, 0, -1, -2], "charge_transition_levels": [{"transition": "(+1/0)", "above_valence_band_eV": {"HSE06": 0.29, "PBE0": 0.64, "r2SCAN": -0.08, "r2SCAN_in_the_large_cell": -0.05}, "below_conduction_band_in_HSE06_eV": 5.31}, {"transition": "(0/-1)", "above_valence_band_eV": {"HSE06": 0.73, "PBE0": 1.1, "r2SCAN": 0.46, "r2SCAN_in_the_large_cell": 0.43}, "below_conduction_band_in_HSE06_eV": 4.87}, {"transition": "(-1/-2)", "above_valence_band_eV": {"HSE06": 1.81, "PBE0": 2.17, "r2SCAN": 1.47, "r2SCAN_in_the_large_cell": 1.46}, "below_conduction_band_in_HSE06_eV": 3.79}], "parts_alone": {"Zn_Al": {"stable_charges_in_HSE06": [1, 0, -1], "charge_transition_levels": [{"transition": "(+1/0)", "above_valence_band_eV": {"HSE06": 0.13, "PBE0": 0.48, "r2SCAN": -0.14, "r2SCAN_in_the_large_cell": -0.15}, "below_conduction_band_in_HSE06_eV": 5.47}, {"transition": "(0/-1)", "above_valence_band_eV": {"HSE06": 0.9, "PBE0": 1.27, "r2SCAN": 0.55, "r2SCAN_in_the_large_cell": 0.56}, "below_conduction_band_in_HSE06_eV": 4.7}]}}, "states": [{"method": "HSE06", "charge": 4, "stable_for_fermi_levels_eV": null, "net_spin_μB": 0, "structure": "One Zn lies on a 4-fold site of Al, with 4 N at 1.93 to 2.07 Å. One Zn lies on a 4-fold site of Al, with 4 N at 1.93 to 2.07 Å. Those two atoms are 3.08 Å apart.", "energy_eV": {"HSE06": -5549.122}, "of_which_Kumagai_Oba_correction_eV": 2.648}, {"method": "HSE06", "charge": 2, "stable_for_fermi_levels_eV": null, "net_spin_μB": 4, "structure": "One Zn lies on a 4-fold site of Al, with 4 N at 1.91 to 2.16 Å. One Zn lies on a 4-fold site of Al, with 4 N at 1.95 to 2.09 Å. Those two atoms are 3.14 Å apart. Its largest moments, in μB, are 0.59 on N, 0.55 on N, 0.54 on N, 0.51 on N, 0.35 on N and 0.33 on N.", "energy_eV": {"HSE06": -5551.899}, "of_which_Kumagai_Oba_correction_eV": 0.85}, {"method": "HSE06", "charge": 1, "stable_for_fermi_levels_eV": [0.0, 0.29], "net_spin_μB": 3, "structure": "One Zn lies on a 4-fold site of Al, with 4 N at 1.92 to 2.17 Å. One Zn lies on a 4-fold site of Al, with 4 N at 1.92 to 2.17 Å. Those two atoms are 3.14 Å apart. Its largest moments, in μB, are 0.59 on N, 0.59 on N, 0.55 on N, 0.23 on N, 0.23 on N and 0.10 on Zn.", "energy_eV": {"HSE06": -5552.357}, "of_which_Kumagai_Oba_correction_eV": 0.239, "nearest_atoms": ["Zn 1.57 0.00 0.00", "Zn -1.57 0.00 0.00", "N -1.55 1.86 -0.50", "N 1.55 1.86 -0.50", "N 3.17 -1.03 -0.49", "N -3.18 -1.03 -0.49", "N 0.00 -1.10 -0.51", "N 1.56 -0.07 2.17", "N -1.56 -0.07 2.17"], "next_state_found": {"method": "HSE06", "higher_by_eV": {"HSE06": 0.09}, "net_spin_μB": 1, "structure": "One Zn lies on a 4-fold site of Al, with 4 N at 1.93 to 2.19 Å. One Zn lies on a 4-fold site of Al, with 4 N at 1.92 to 2.15 Å. Those two atoms are 3.16 Å apart. Its largest moments, in μB, are -0.60 on N, 0.57 on N, 0.52 on N, 0.25 on N and 0.11 on Zn. With opposed moments it may be a broken-symmetry stand-in, in which case the true spin state and the gaps to other spins may differ."}}, {"method": "HSE06", "charge": 0, "stable_for_fermi_levels_eV": [0.29, 0.73], "net_spin_μB": 2, "structure": "One Zn lies on a 4-fold site of Al, with 4 N at 1.97 to 2.20 Å. One Zn lies on a 4-fold site of Al, with 4 N at 1.94 to 2.30 Å. Those two atoms are 3.02 Å apart. Its largest moments, in μB, are 0.66 on N and 0.65 on N.", "energy_eV": {"HSE06": -5552.066}, "of_which_Kumagai_Oba_correction_eV": 0, "nearest_atoms": ["Zn -0.79 -0.46 -1.20", "Zn 0.79 0.46 1.20", "N 2.41 -0.53 0.81", "N 0.75 2.36 0.81", "N -2.45 0.50 -1.67", "N -0.80 -2.37 -1.67", "N 0.87 0.50 -1.66", "N -0.91 -0.53 1.00", "N 0.76 0.44 3.50"], "next_state_found": {"method": "HSE06", "higher_by_eV": {"HSE06": 0.05}, "net_spin_μB": 2, "structure": "One Zn lies on a 4-fold site of Al, with 4 N at 1.97 to 2.12 Å. One Zn lies on a 4-fold site of Al, with 4 N at 1.93 to 2.17 Å. Those two atoms are 3.13 Å apart. Its largest moments, in μB, are 0.61 on N, 0.61 on N and 0.18 on N."}}, {"method": "HSE06", "charge": -1, "stable_for_fermi_levels_eV": [0.73, 1.81], "net_spin_μB": 1, "structure": "One Zn lies on a 4-fold site of Al, with 4 N at 1.97 to 2.10 Å. One Zn lies on a 4-fold site of Al, with 4 N at 1.99 to 2.04 Å. Those two atoms are 3.10 Å apart. Its largest moments, in μB, are 0.59 on N and 0.12 on N.", "energy_eV": {"HSE06": -5551.337}, "of_which_Kumagai_Oba_correction_eV": 0.154, "nearest_atoms": ["Zn -0.78 -0.45 -1.26", "Zn 0.78 0.45 1.26", "N 0.85 0.49 -1.84", "N 2.39 -0.54 0.65", "N 0.73 2.34 0.65", "N -2.46 0.48 -1.81", "N -0.82 -2.38 -1.81", "N -0.93 -0.54 0.83", "N 0.71 0.41 3.30"]}, {"method": "HSE06", "charge": -2, "stable_for_fermi_levels_eV": [1.81, 5.6], "net_spin_μB": 0, "structure": "One Zn lies on a 4-fold site of Al, with 4 N at 1.98 to 2.04 Å. One Zn lies on a 4-fold site of Al, with 4 N at 1.97 to 2.05 Å. Those two atoms are 3.05 Å apart.", "energy_eV": {"HSE06": -5549.529}, "of_which_Kumagai_Oba_correction_eV": 0.717, "nearest_atoms": ["Zn -0.77 -0.45 -1.23", "Zn 0.77 0.45 1.23", "N -0.88 -0.51 0.75", "N 2.43 -0.51 0.59", "N 0.77 2.37 0.59", "N 0.88 0.51 -1.91", "N -2.44 0.51 -1.91", "N -0.78 -2.37 -1.91", "N 0.78 0.45 3.29"]}], "search": {"charges_tried": [-4, -3, -2, -1, 0, 1, 2, 3, 4], "r2SCAN_relaxations_in_the_small_cell": 451, "r2SCAN_relaxations_in_the_main_cell": 47, "HSE06_relaxations": 28}, "host_crystal": {"lattice": "relaxed in r²SCAN", "primitive_cell_Å": ["3.1066 0.0000 0.0000", "-1.5533 2.6904 0.0000", "0.0000 0.0000 4.9785"], "atoms_Å": ["Al 0.0000 1.7936 0.0010", "Al 1.5533 0.8968 2.4902", "N 0.0000 1.7936 1.9008", "N 1.5533 0.8968 4.3900"], "static_permittivity_in_r2SCAN_xx_yy_zz": [7.7, 7.7, 9.1], "supercells": {"small": {"atoms": 72, "nearest_image_Å": 9.6}, "main": {"atoms": 160, "nearest_image_Å": 12.4, "matrix": [[-4, 0, 0], [1, -2, 2], [2, 5, 0]], "k_point": [0.188, 0.145, 0.25]}, "large": {"atoms": 320, "nearest_image_Å": 15.9}}}, "notes_on_the_results": {"notes_with_values_in_HSE06_unless_they_name_another_method": ["Zn_Al–Zn_Al(+1) has another spin within 0.1 eV, so its spin is undecided.", "Zn_Al–Zn_Al(+4) has a state in which atoms of the host have joined or left their sites to take the further holes, which isn't counted. It would lie under the less positive charges for a Fermi level below 0.06 eV."]}, "run_times": ["search of many r²SCAN relaxations, four at a time, in the small cell, 11 runs (72 atoms): 335 to 825 s each on 16 vCPUs (AMD EPYC).", "r²SCAN relaxation, in the main cell, 51 runs: 26 to 333 s each on 8 vCPUs (AMD EPYC, Intel Xeon).", "HSE06 band edges, in the primitive cell (4 atoms): 8 s on 32 vCPUs (AMD EPYC).", "r²SCAN band edges, in the primitive cell, 2 runs (4 atoms): 6 to 10 s each on 32 vCPUs (AMD EPYC).", "HSE06 relaxation, in the main cell, 29 runs: 5 to 14 s each on one H100.", "r²SCAN relaxation, in the large cell: 29 s on 32 vCPUs (AMD EPYC).", "r²SCAN relaxation, in the large cell, 4 runs: 4 to 7 s each on one H100.", "PBE0 relaxation, in the main cell, 5 runs: 4 to 9 s each on one H100.", "PBE0 band edges, in the primitive cell (4 atoms): 9 s on 32 vCPUs (AMD EPYC)."]}